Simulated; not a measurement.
{"formula": "ZrNiSn", "space_group": "F-43m", "property": "Seebeck coefficient against doping and temperature", "of": {"carriers": "electrons"}, "method": {"name": "Boltzmann equation at a constant relaxation time, on r²SCAN's bands with spin–orbit coupling", "program": "The DFT code and BoltzTraP2 26.3.1", "known_error": "In our tests on 18 doped crystals with gaps under 1 eV in r²SCAN, it missed 76 measured coefficients by 24 μV/K in the median, and nine in ten by under 100."}, "notes": ["BoltzTraP2 interpolated the bands from 158 k-points that symmetry leaves distinct, and misses further points near the edges by about 3 meV.", "The undoped values hang on the gap, and the coefficient above all on the assumption that electrons and holes have the same relaxation time. At 300 K they hold only for a perfect crystal, since a real one's defects can outnumber so few carriers. At 300 K the coefficient can be tens of μV/K off, since the sums count no state over 18 kT from the Fermi level.", "Each mass is that of one parabolic band with as many electrons and the same conductivity or Seebeck coefficient. Those are of the electrons alone, and count the undoped crystal's own among them.", "While one sign of carrier conducts, the coefficient depends on how the relaxation time changes with energy, and not on its length. The second set of values has scattering in proportion to the density of states, which in doped crystals missed measurements by more, nearly always falling short, and sometimes had the wrong sign.", "The highest power factor is sought among the dopings of 10¹⁷ to 10²¹ per cm³ that give the coefficient the carriers' own sign, and leave the Fermi level within 0.5 eV of the gap.", "Doping only moves the Fermi level in the static crystal's bands, which is crude at 10²¹ per cm³. Phonon drag and polarons are left out, and whether the crystal can be so doped or so heated isn't calculated.", "The remaining notes are on the crystal's structure and ground state.", "In an intermetallic compound, boride, carbide or silicide of a transition metal, the gap in r²SCAN can be too wide as well as too narrow."], "caution": "Some of these results are doubtful; see the notes after them.", "values": {"net_doping_per_cm3": [1e+18, 1e+19, 1e+20, 1e+21], "seebeck_coefficient_microvolt_per_K": {"300 K": [-563, -366, -178, -50], "600 K": [-440, -449, -259, -95], "900 K": [-137, -291, -304, -132]}, "seebeck_coefficient_with_scattering_by_density_of_states_microvolt_per_K": {"300 K": [-517, -321, -139, -30], "600 K": [-488, -405, -215, -62], "900 K": [-260, -333, -259, -91]}, "conductivity_over_relaxation_time_1e18_per_ohm_m_s": {"300 K": [0.046, 0.46, 4.6, 43], "600 K": [0.068, 0.45, 4.4, 42], "900 K": [0.6, 0.77, 4.3, 40]}, "undoped_seebeck_coefficient_microvolt_per_K": {"300 K": -253, "600 K": -138, "900 K": -113}, "undoped_seebeck_coefficient_with_scattering_by_density_of_states_microvolt_per_K": {"300 K": -603, "600 K": -324, "900 K": -245}, "undoped_conductivity_over_relaxation_time_1e18_per_ohm_m_s": {"300 K": 4.7e-05, "600 K": 0.047, "900 K": 0.6}, "undoped_carriers_of_each_sign_per_cm3": {"300 K": 630000000000000.0, "600 K": 6.5e+17, "900 K": 8.7e+18}, "fermi_level_above_the_conduction_band_bottom_eV": {"300 K": [-0.11, -0.04, 0.03, 0.2], "600 K": [-0.25, -0.14, -0.02, 0.19], "900 K": [-0.27, -0.23, -0.08, 0.17]}, "conductivity_mass_in_electron_masses": {"300 K": [0.61, 0.61, 0.62, 0.66], "600 K": [0.63, 0.63, 0.64, 0.68], "900 K": [0.66, 0.66, 0.66, 0.7]}, "seebeck_mass_in_electron_masses": {"300 K": [1.7, 1.7, 1.7, 1.7], "600 K": [1.7, 1.7, 1.7, 1.7], "900 K": [1.7, 1.7, 1.7, 1.7]}, "highest_power_factor_over_relaxation_time_1e10_W_per_m_K2_s": {"300 K": 15, "600 K": 41, "900 K": 71}, "doping_at_that_power_factor_per_cm3": {"300 K": 2e+20, "600 K": 5e+20, "900 K": 9e+20}, "seebeck_coefficient_at_that_power_factor_microvolt_per_K": {"300 K": -137, "600 K": -140, "900 K": -142}, "gap_of_these_bands_eV": 0.61}, "structure": {"cell": {"a": 6.114}, "sites": [["Zr", "4a", 0, 0, 0], ["Ni", "4c", 0.25, 0.25, 0.25], ["Sn", "4b", 0.5, 0.5, 0.5]], "relaxed_in": "r²SCAN", "starting_structure": "a calculated one from the Materials Project"}, "ground_state": {"method": "r²SCAN", "program": "dft", "energy_above_hull_meV_per_atom": 0, "magnetic_order": "none"}, "notes_on_the_results": {"notes": ["The undoped crystal's own electrons and holes change the coefficient by 10 μV/K or more up to 10¹⁸ per cm³ at 600 K and up to 10¹⁹ at 900 K, and the second set's often at heavier doping and lower temperature too. Those values hang on the gap, and on giving electrons and holes the same relaxation time. HSE06 gives these bands a gap of 0.58 eV.", "The bands have a gap of 0.61 eV, against a gap of 0.61 eV without spin–orbit coupling.", "Within 0.3 eV of their bottom, the conduction bands have minima at X (3 valleys). Valleys with a barrier of under 15 meV between them count as one.", "The remaining notes are on the crystal's structure and ground state.", "Learned potentials relaxed some other structures of this formula and put them higher, and DFT didn't calculate them, so one may still be lower."]}, "run_times": {"this_property": ["r²SCAN+SOC single point with band energies, 3 runs (3 atoms, 7×7×7 k-mesh): from 9 s (bands at 76 k-points) to 10 s (bands at 87 k-points) on 4 vCPUs (Intel Xeon), summing to 29 s.", "BoltzTraP2, band interpolation and Boltzmann transport (3 atoms, 8 bands, 158 irreducible k-points): 10 s on 4 vCPUs (AMD EPYC).", "BoltzTraP2, band interpolation and search for valleys (3 atoms, 8 bands, 158 irreducible k-points): 6 s on 4 vCPUs (AMD EPYC).", "Together these used 3.0 vCPU-minutes."]}}